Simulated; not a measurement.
{"formula": "CaB4O6F2", "space_group": "P-1", "property": "orbital make-up of the electronic states", "method": {"name": "r²SCAN, with Löwdin's projections of the states", "program": "our DFT code", "known_error": "In our tests on 61 crystals, our DFT code and VASP agreed within 0.05 eV on a centre and 1 point on a share nine times in ten, but another choice of orbitals often changes a share by 10 to 60% of itself, and typically moves a centre by 0.1 eV, or by 0.3 for an early metal's d and 0.7 for a metal's p."}, "notes": ["Our DFT code projects the states on free atoms' orbitals, made orthogonal by Löwdin's method, and our own script averages over energy, so counts and shares are approximate.", "A shell's centre is the mean energy of the middle 80% of its filled states, over all its element's atoms, and its marks are the means around their 10% and 90% points. Its count includes its share of the bonds, so a formally empty shell has one too.", "What a shell has below the lowest energy that is counted, as in the 2s bands of N, O and F, is left out, so its count can be short.", "Energies are from the valence-band top, and states are counted down to −12 eV. A shell may have gaps between its marks, so its centre is a mean and needn't be a level. Weight in a distant band can pull a mark far out, and the centre too.", "The shares of the highest filled and the lowest empty state are means over any states that are degenerate with them. Those within 0.3 eV can differ, since a flatter band nearby can outweigh that state.", "The empty d shell of Ca is projected on for the shares, and not for the counts.", "The d shell of Ca is wide enough to take in part of the neighbours' states, so its weight in the filled states can be too high.", "The remaining notes are on the crystal's structure and ground state.", "The gap in r²SCAN is typically 20 to 30% too narrow, by our tests."], "caution": "Some of these results are doubtful; see the notes after them.", "values": {"filled_shells": {"B 2p": {"electrons_per_atom": 1.0, "centre_eV": -5.05, "lower_mark_eV": -7.6, "upper_mark_eV": -2.2}, "O 2p": {"electrons_per_atom": 4.9, "centre_eV": -2.94, "lower_mark_eV": -7.4, "upper_mark_eV": -0.5}, "F 2p": {"electrons_per_atom": 5.6, "centre_eV": -3.53, "lower_mark_eV": -6.2, "upper_mark_eV": -1.5}}, "shares_within_0.3_eV_of_the_valence_band_top_percent": {"O 2p": 88, "F 2p": 9, "B 2p": 1, "Ca 3d": 1, "the rest": 2}, "shares_within_0.3_eV_of_the_conduction_band_bottom_percent": {"B 2p": 3, "Ca 3d": 1, "O 2p": 1, "the rest": 94}, "shares_of_the_highest_filled_state_percent": {"O 2p": 89, "F 2p": 8, "B 2p": 1, "Ca 3d": 1, "the rest": 1}, "shares_of_the_lowest_empty_state_percent": {"Ca 3d": 1, "B 2p": 1, "O 2p": 1, "the rest": 98}}, "structure": {"cell": {"a": 6.465, "b": 6.485, "c": 8.766, "alpha": 98.56, "beta": 98.55, "gamma": 119.53}, "sites": [["Ca", "2i", 0.1298, 0.3847, 0.2566], ["B", "2i", 0.0101, 0.2506, 0.8174], ["B", "2i", 0.2738, 0.1205, 0.7223], ["B", "2i", 0.3367, 0.5108, 0.693], ["B", "2i", 0.4488, 0.0407, 0.2638], ["O", "2i", 0.0532, 0.0578, 0.7538], ["O", "2i", 0.1633, 0.4803, 0.7841], ["O", "2i", 0.2439, 0.8158, 0.2371], ["O", "2i", 0.3231, 0.9363, 0.7118], ["O", "2i", 0.4278, 0.3442, 0.7022], ["O", "2i", 0.4425, 0.2471, 0.266], ["F", "2i", 0.0607, 0.2832, 0.9904], ["F", "2i", 0.2138, 0.4548, 0.5237]], "relaxed_in": "r²SCAN", "starting_structure": "a calculated one from the Open Quantum Materials Database"}, "ground_state": {"method": "r²SCAN", "program": "our DFT code", "energy_above_hull_meV_per_atom": 1, "magnetic_order": "none"}, "notes_on_the_results": {"notes": ["The rest of the states lies in shells that aren't named, such as most elements' outer s, or in no orbital, as between the atoms. At the conduction-band bottom it is so large that the named shells are a poor description. Most metals' empty p shells aren't projected on, so their neighbours' counts and shares take in part of that weight."]}, "run_times": {"this_property": ["Our DFT code, r²SCAN single point with density of states, 2 runs (26 atoms, 75 k-points, 700-point k-mesh for the density of states): 62 to 71 s each on 16 vCPUs (AMD EPYC).", "Of these, the runs added for the analysis of the shells (methods run: r²SCAN) used 17 vCPU-minutes.", "Of these, the runs added for the analysis of the band edges (methods run: r²SCAN) used 19 vCPU-minutes.", "A calculation may also rest on runs that weren't added for it."]}}